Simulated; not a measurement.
{"formula": "CrPd9Sn2", "space_group": "P4/mmm", "property": "Mössbauer parameters", "of": {"nucleus": "119Sn"}, "method": {"name": "r²SCAN", "program": "dft", "known_error": "In our tests its isomer shifts missed 27 measured ones by 0.12 mm/s on average, and its splittings were typically a quarter off, and too large for tin(II)."}, "notes": ["The parameters are for atoms at rest. Velocities are for the γ ray of 23.87 keV. The splitting has the sign of eQVzz, for the excited level's tabulated quadrupole moment Q of −132 mb (Stone, IAEA, INDC(NDS)-0833, 2021).", "The hyperfine field rests on the calculated magnetic order, leaves out its orbital and dipolar parts, and isn't given as a value. At Sb in Pd₂MnSb it was 15% too large (Phys. Rev. C 13, OSTI 7362589).", "The isomer shift is against CaSnO₃ or SnO₂, from the density at the nucleus by a straight line that is fitted to the measured shifts of 27 sites. How well it ranks similar crystals hasn't been tested.", "Spin–orbit coupling is left out, which can move the gradients at and beside Sn. In our tests it moved some heavy elements' by next to nothing, and Bi's in Bi₂Se₃ by over half.", "The gradients are those of the magnetic state, whose order, uneven filling of the orbitals or slight distortion can give a site a gradient or an asymmetry that the structure's symmetry forbids.", "The remaining notes are on the crystal's structure and ground state.", "r²SCAN puts the magnetic metals Cr, Fe and Co too low in energy beside many of their compounds, so one that has been made can seem unstable, most of all where that element is among its competing phases.", "r²SCAN can give a metal moments that are too large, or that the real one lacks, and can choose the wrong order."], "caution": "Some of these results are doubtful; see the notes after them.", "structure": {"cell": {"a": 3.982, "c": 11.818}, "sites": [["Cr", "1a", 0, 0, 0], ["Pd", "1c", 0.5, 0.5, 0], ["Pd", "2e", 0, 0.5, 0.5], ["Pd", "2h", 0.5, 0.5, 0.3307], ["Pd", "4i", 0, 0.5, 0.1614], ["Sn", "2g", 0, 0, 0.3296]], "relaxed_in": "r²SCAN", "starting_structure": "a calculated one from the Alexandria database"}, "values": {"sites": {"Sn": {"isomer_shift_mm_per_s": 1.66, "quadrupole_splitting_mm_per_s": 0.03, "contact_hyperfine_field_T": null}}}, "ground_state": {"method": "r²SCAN", "program": "dft", "energy_above_hull_meV_per_atom": 20, "magnetic_order": "antiferromagnetic"}, "notes_on_the_results": {"notes": ["At Sn, a coarser mesh of k-points changes the quadrupole splitting by 0.01 mm/s.", "So its gradient, in 10²¹ V/m², isn't given as a value: Vzz = −0.38 along c and η = 0.", "At Sn the calculation gives a contact hyperfine field of size 28.4 T.", "By Löwdin's projections, Sn's valence shell holds 1.41 s and 2.50 p electrons, of which the p orbital along the axis of Vzz holds 0.84 electrons, and the two across it 0.83 each on average. These counts move charge from anions to cations, so they compare only between sites with like neighbours, and to about 0.03 electron. In our tests an imbalance of under 0.2 electron followed the gradient poorly. In a few test crystals an s electron was worth about +3.6 mm/s of shift, and a p electron −0.4."]}, "run_times": {"this_property": ["r²SCAN single point with electric field gradients, 2 runs (24 atoms, spin-polarised): 80 s (294 k-points) and 88 s (512 k-points) on 16 vCPUs (AMD EPYC).", "r²SCAN single point (24 atoms, 294 k-points, spin-polarised): 97 s on 16 vCPUs (AMD EPYC).", "Together these used 71 vCPU-minutes."]}}